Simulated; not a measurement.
{"formula": "HfNi2Ir", "space_group": "P4/mmm", "property": "Bader charges", "method": {"name": "r²SCAN, with Bader's analysis of the density", "program": "our DFT code", "known_error": "In our tests on over 100 crystals, our DFT code's and VASP's mean charges of an element differed by 0.01 e in the median, and by about 0.3 e at most, in perchlorates, where our DFT code's match a calculation with all the electrons."}, "notes": ["A Bader charge is not an oxidation state: in a salt it's usually smaller, and in an alloy it also counts how the atoms share the space.", "Our own script averages the atoms' charges, and gives any maximum of the density on a bond between two like atoms of a non-metal or metalloid to those atoms.", "Electrons between the atoms, as in an electride, count as an atom's unless the density has a maximum there.", "The values leave out spin–orbit coupling."], "caution": "The crystal's structure or ground state is in some doubt; see the notes after the results.", "values": {"mean_charges_e": {"Hf": 1.72, "Ni": -0.27, "Ir": -1.18}, "mean_basin_volumes_Å3": {"Hf": 11.6, "Ni": 12.1, "Ir": 18.8}}, "structure": {"cell": {"a": 3.786, "c": 3.805}, "sites": [["Hf", "1a", 0, 0, 0], ["Ni", "2e", 0, 0.5, 0.5], ["Ir", "1c", 0.5, 0.5, 0]], "relaxed_in": "r²SCAN", "starting_structure": "a calculated one from the Alexandria database"}, "ground_state": {"method": "r²SCAN", "program": "our DFT code", "energy_above_hull_meV_per_atom": 0, "magnetic_order": "ferromagnetic"}, "notes_on_the_results": {"notes": ["The remaining notes are on the crystal's structure and ground state.", "DFT often gives a metal weak moments that the real one lacks, so this one's may not be real."]}, "run_times": {"this_property": ["Our DFT code, r²SCAN single point with Bader charges (4 atoms, 3,920 k-points, spin-polarised): 2.2 min on 4 vCPUs (Intel Xeon)."]}}